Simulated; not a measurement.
{"material": "amorphous Fe₅₆Co₂₀Zr₁₃B₁₁", "nominal_atomic_percent": {"B": 11.0, "Co": 20.0, "Fe": 56.0, "Zr": 13.0}, "how_its_cells_were_made": "The learned potential PET-OMat-S 1.0 cooled 4 melts of about 100 atoms (starting temperature 3000 to 3500 K) at 84 to 96 K/ps, with its pressure corrected to DFT's, to 45% of their starting temperature, and then to 300 K in a few ps. VASP, in r²SCAN at one k-point, with collinear spin from a ferromagnetic start, then relaxed each glass's atoms and volume at 0 K. So fast a quench leaves more disorder than a real glass has, and the composition may really crystallise or unmix.", "cell": "Number 2 of 4. One cell's values scatter about the glass's.", "atoms_in_the_cell": {"B": 11, "Co": 21, "Fe": 57, "Zr": 13}, "structure": {"method": "A learned potential's quench, relaxed in r²SCAN by VASP.", "cubic_cell_side_angstrom": 10.803, "positions_angstrom": {"B": [[1.6, 2.07, 9.26], [4.09, 3.8, 0.81], [1.23, 5.47, 8.22], [9.25, 4.33, 8.18], [10.25, 1.68, 7.09], [8.88, 10.03, 6.51], [8.96, 6.06, 10.73], [7.15, 8.04, 4.73], [4.21, 7.2, 4.09], [10.13, 9.34, 8.8], [7.16, 0.3, 0.37]], "Co": [[7.41, 4.35, 3.91], [3.09, 10.14, 7.44], [2.39, 4.12, 9.25], [6.09, 4.16, 0.01], [2.36, 0.28, 5.24], [4.15, 5.63, 10.65], [2.74, 7.61, 0.87], [5.07, 9.46, 8.27], [6.72, 9.0, 10.75], [3.59, 2.81, 2.76], [7.48, 5.45, 1.67], [0.08, 7.19, 0.47], [8.41, 7.48, 1.22], [7.11, 3.75, 8.15], [8.46, 6.05, 8.62], [10.68, 6.77, 4.69], [7.96, 0.89, 2.17], [0.13, 7.28, 8.58], [5.99, 10.44, 1.98], [4.6, 4.0, 7.21], [3.06, 8.54, 3.08]], "Fe": [[4.89, 10.42, 5.87], [1.6, 0.68, 2.99], [7.7, 8.99, 2.81], [1.38, 3.03, 2.23], [10.44, 5.65, 6.86], [2.9, 2.46, 7.43], [2.01, 6.5, 9.86], [5.41, 9.0, 3.97], [6.88, 2.11, 9.98], [0.41, 3.32, 7.99], [2.27, 6.78, 4.92], [5.58, 5.5, 8.64], [10.61, 5.15, 9.72], [10.14, 1.94, 2.31], [3.44, 5.84, 2.57], [6.85, 6.46, 10.43], [8.69, 2.36, 4.2], [8.48, 6.65, 3.64], [0.25, 3.01, 10.63], [6.96, 9.16, 6.48], [1.89, 4.91, 0.82], [9.15, 3.37, 6.37], [5.44, 4.48, 2.26], [8.43, 4.12, 10.33], [3.17, 0.75, 9.33], [1.28, 0.79, 7.34], [6.63, 7.74, 8.37], [2.08, 4.66, 6.5], [7.64, 3.12, 1.78], [1.11, 9.31, 1.69], [4.54, 3.05, 9.51], [4.51, 7.92, 9.94], [6.17, 6.46, 3.82], [5.35, 1.95, 1.14], [8.94, 7.93, 9.77], [6.61, 3.02, 5.78], [10.62, 0.66, 9.13], [9.01, 2.35, 8.68], [8.23, 1.2, 6.79], [2.75, 2.28, 0.35], [1.28, 6.92, 2.59], [10.22, 0.4, 5.44], [0.9, 0.79, 0.56], [9.86, 10.54, 3.2], [5.35, 0.15, 10.11], [3.26, 8.84, 5.4], [5.26, 7.52, 5.97], [8.98, 8.1, 7.35], [8.99, 1.66, 0.11], [4.23, 0.38, 3.52], [0.95, 9.19, 4.1], [10.08, 8.11, 2.66], [4.19, 2.02, 5.34], [5.94, 2.33, 3.51], [9.17, 8.74, 4.93], [1.52, 4.87, 3.8], [9.84, 4.58, 4.47]], "Zr": [[3.32, 6.85, 7.67], [4.36, 4.75, 4.84], [3.5, 10.36, 1.08], [7.26, 0.15, 4.61], [10.06, 4.91, 1.85], [9.48, 9.89, 0.6], [7.88, 10.36, 8.84], [5.36, 7.53, 1.66], [0.97, 2.6, 5.09], [5.57, 1.34, 7.64], [0.67, 8.94, 6.69], [7.46, 5.85, 6.22], [1.62, 9.27, 9.67]]}}, "density": {"method": "The volume that VASP's r²SCAN gave after the learned potential's quench.", "known_error": "Against 31 measured amorphous metals it was 3% high on average, and its root-mean-square error in a change was 9%.", "g_per_cm3": 7.54}}